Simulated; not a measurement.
{"formula": "Y2Co2Sn", "space_group": "Cmmm", "property": "orbital make-up of the electronic states", "method": {"name": "r²SCAN, with Löwdin's projections of the states", "program": "our DFT code", "known_error": "In our tests on 61 crystals, our DFT code and VASP agreed within 0.05 eV on a centre and 1 point on a share nine times in ten, but another choice of orbitals often changes a share by 10 to 60% of itself, and typically moves a centre by 0.1 eV, or by 0.3 for an early metal's d and 0.7 for a metal's p."}, "notes": ["Our DFT code projects the states on free atoms' orbitals, made orthogonal by Löwdin's method, and our own script averages over energy, so counts and shares are approximate.", "A shell's centre is the mean energy of the middle 80% of its filled states, over all its element's atoms, and its marks are the means around their 10% and 90% points. Its count includes its share of the bonds, so a formally empty shell has one too.", "Energies are from the Fermi level, and states are counted down to −12 eV, or −17 for Y 4d, Sn 5s and Sn 5p. A shell may have gaps between its marks, so its centre is a mean and needn't be a level. Weight in a distant band can pull a mark far out, and the centre too.", "Densities of states are of both spins, and are converged to about 5%, except beside narrow peaks and in dips. Those at the Fermi level are averaged over about 0.1 eV, so beside a steep edge they take in its tail.", "The rest of the states lies in shells that aren't named, such as most elements' outer s, or in no orbital, as between the atoms. Most metals' empty p shells aren't projected on, so their neighbours' counts and shares take in part of that weight.", "The d shell of Y is wide enough to take in part of the neighbours' states, so its weight in the filled states and at the Fermi level can be too high.", "These states are calculated without spin–orbit coupling, which would split Sn 5p.", "The remaining notes are on the crystal's structure and ground state.", "r²SCAN puts the magnetic metals Cr, Fe and Co too low in energy beside many of their compounds, so one that has been made can seem unstable, most of all where that element is among its competing phases.", "r²SCAN can give a metal moments that are too large, or that the real one lacks, and can choose the wrong order."], "structure": {"cell": {"a": 3.807, "b": 13.777, "c": 3.987}, "sites": [["Y", "4i", 0, 0.135, 0], ["Co", "4j", 0, 0.2928, 0.5], ["Sn", "2c", 0.5, 0, 0.5]], "relaxed_in": "r²SCAN", "starting_structure": "a calculated one from the Alexandria database"}, "values": {"filled_shells": {"Y 4d": {"electrons_per_atom": 2.1, "centre_eV": -2.12, "lower_mark_eV": -5.1, "upper_mark_eV": -0.5}, "Co 3d": {"electrons_per_atom": 7.8, "centre_eV": -2.26, "lower_mark_eV": -3.8, "upper_mark_eV": -0.8}, "Sn 5s": {"electrons_per_atom": 1.4, "centre_eV": -7.53, "lower_mark_eV": -8.6, "upper_mark_eV": -4.1}, "Sn 5p": {"electrons_per_atom": 3.1, "centre_eV": -2.31, "lower_mark_eV": -4.3, "upper_mark_eV": -0.6}}, "states_at_the_fermi_level_per_eV_per_atom": 0.33, "mean_states_per_eV_per_atom_in_ranges_from_the_fermi_level": {"−1.5 to 0 eV": 0.89, "−0.3 to 0 eV": 0.47, "0 to 0.3 eV": 0.34, "0 to 1.5 eV": 0.78}, "shares_at_the_fermi_level_percent": {"Y 4d": 36, "Co 3d": 28, "Sn 5p": 22, "Sn 5s": 1, "the rest": 14}, "states_at_the_fermi_level_per_eV_per_atom_of_its_element": {"Y 4d": 0.29, "Co 3d": 0.23, "Sn 5s": 0.015, "Sn 5p": 0.37}}, "ground_state": {"method": "r²SCAN", "program": "our DFT code", "energy_above_hull_meV_per_atom": 87, "magnetic_order": "antiferromagnetic"}, "notes_on_the_results": {"notes": ["Within 1.5 eV of the Fermi level the density of states, per eV and atom and averaged over about 0.1 eV, is highest (1.52) at −0.75 eV. Within 1.5 eV of the Fermi level it is lowest (0.32) at +0.10 eV."]}, "run_times": {"this_property": ["Our DFT code, r²SCAN single point with density of states (10 atoms, 500 k-points, 2,916-point k-mesh for the density of states, spin-polarised): 66 s on 16 vCPUs (AMD EPYC)."]}}